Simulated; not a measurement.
{"formula": "HfRh6Al5", "space_group": "Cmmm", "property": "Bader charges", "method": {"name": "r²SCAN, with Bader's analysis of the density", "program": "our DFT code", "known_error": "In our tests on over 100 crystals, our DFT code's and VASP's mean charges of an element differed by 0.01 e in the median, and by about 0.3 e at most, in perchlorates, where our DFT code's match a calculation with all the electrons."}, "notes": ["Sites are numbered by element in the order of the structure's list, and are given only where an element's atoms differ by 0.05 e or more.", "A Bader charge is not an oxidation state: in a salt it's usually smaller, and in an alloy it also counts how the atoms share the space.", "Our own script averages the atoms' charges, and gives any maximum of the density on a bond between two like atoms of a non-metal or metalloid to those atoms.", "Electrons between the atoms, as in an electride, count as an atom's unless the density has a maximum there.", "The values leave out spin–orbit coupling."], "values": {"mean_charges_e": {"Hf": 1.72, "Rh": -1.92, "Al": 1.96}, "charges_of_unlike_sites_e": {"Al1": 1.99, "Al2": 1.88, "Al3": 2.03}, "mean_basin_volumes_Å3": {"Hf": 11.6, "Rh": 21.2, "Al": 5.7}}, "structure": {"cell": {"a": 4.224, "b": 12.668, "c": 6.256}, "sites": [["Hf", "2a", 0, 0, 0], ["Rh", "4l", 0, 0.5, 0.2612], ["Rh", "8n", 0, 0.1692, 0.2563], ["Al", "2d", 0, 0, 0.5], ["Al", "4i", 0, 0.3295, 0], ["Al", "4j", 0, 0.3345, 0.5]], "relaxed_in": "r²SCAN", "starting_structure": "a calculated one from the Alexandria database"}, "ground_state": {"method": "r²SCAN", "program": "our DFT code", "energy_above_hull_meV_per_atom": 23, "magnetic_order": "none"}, "run_times": {"this_property": ["Our DFT code, r²SCAN single point with Bader charges (12 atoms, 540 k-points): 45 s on 4 vCPUs (AMD EPYC)."]}}